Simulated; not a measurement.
{"formula": "Ca2Ag2Au3", "space_group": "C2/m", "property": "electric field gradients and quadrupole couplings", "method": {"name": "r²SCAN", "program": "dft", "known_error": "These runs use's own PAW data, which differ from the ground state's."}, "notes": ["The gradients are for atoms at rest. Vzz is the tensor's principal value of largest size. A coupling is the size of eQVzz/h, for the isotope's tabulated quadrupole moment Q (Stone, IAEA, INDC(NDS)-0833, 2021). A site's number counts its element's sites in the structure's order.", "Spin–orbit coupling is left out, which can move the gradients at and beside Au. In our tests it moved some heavy elements' by next to nothing, and Bi's in Bi₂Se₃ by over half."], "caution": "Some of these results are doubtful; see the notes after them.", "structure": {"cell": {"a": 10.104, "b": 4.439, "c": 7.108, "beta": 108.58}, "sites": [["Ca", "4i", 0.3647, 0, 0.2237], ["Ag", "4i", 0.1158, 0, 0.4331], ["Au", "2a", 0, 0, 0], ["Au", "4i", 0.3406, 0, 0.787]], "relaxed_in": "r²SCAN", "starting_structure": "a calculated one from the Alexandria database"}, "values": {"sites": {"Ca": {"Vzz_1e21_V_per_m2": 1.52, "asymmetry": 0.63, "isotope": "43Ca", "quadrupole_coupling_size_MHz": 1.5, "highest_NQR_line_MHz": 0.307}, "Ag": {"Vzz_1e21_V_per_m2": 4.32, "asymmetry": 0.85}, "Au1": {"Vzz_1e21_V_per_m2": 24.1, "asymmetry": 0.38, "Vzz_axis": "at 84° to its shortest bond (to Au)", "isotope": "197Au", "quadrupole_coupling_size_MHz": 319, "highest_NQR_line_MHz": 163}, "Au2": {"Vzz_1e21_V_per_m2": 25.6, "asymmetry": 0.32, "Vzz_axis": "at 84° to its shortest bond (to Ag)", "isotope": "197Au", "quadrupole_coupling_size_MHz": 339, "highest_NQR_line_MHz": 172}}}, "ground_state": {"method": "r²SCAN", "program": "dft", "energy_above_hull_meV_per_atom": 36, "magnetic_order": "none"}, "notes_on_the_results": {"notes": ["By Löwdin's projections in the DFT code, Au1's d orbitals hold 9.75 electrons, and dxy + dx²−y² − (dxz + dyz)/2 − dz² is −0.02, with z along the axis of Vzz; Au2's d orbitals hold 9.74 electrons, and dxy + dx²−y² − (dxz + dyz)/2 − dz² is 0.00, with z along the axis of Vzz. These counts move charge from anions to cations, so they compare only between sites with like neighbours, and to about 0.03 electron. A positive imbalance makes Vzz more positive, but uneven p orbitals, which aren't counted, often outweigh it.", "The gradient at Au1 and Au2 is less sure than the known error says. Those of linear gold(I) were 11 to 38% too small, and those of square-planar gold(III) up to 1.9 mm/s off, most of all where the measured one is near zero.", "At Ca and Ag, a coarser mesh of k-points may change the gradient by up to a quarter, or by 0.04 × 10²¹ V/m² where it is small.", "Where the asymmetry is near 1, Vzz's sign and axis say little."]}, "run_times": {"this_property": ["r²SCAN single point with electric field gradients (7 atoms, 2,800 k-points): 36 s on 16 vCPUs (Intel Xeon).", "r²SCAN single point with electric field gradients on a coarser k-mesh as a check (7 atoms, 1,280 k-points): 98 s on 4 vCPUs (Intel Xeon).", "r²SCAN single point (7 atoms, 576 k-points): 48 s on 4 vCPUs (AMD EPYC).", "Together these used 19 vCPU-minutes."]}}